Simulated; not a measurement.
{"formula": "BaSr3Ir", "space_group": "P2_1", "property": "one free layer's structure and bands, and the energy to peel it off the crystal", "method": {"name": "r²SCAN+rVV10", "program": "dft", "known_error": "In our tests its exfoliation energies lay within the wide scatter of measurements for three crystals and 35% under the one measurement for a fourth, and of gapless layers only graphene has been compared, whose work function it put 0.3 eV too low."}, "notes": ["Energies are for each Å² that the layer has in the crystal.", "The layer's values leave out spin–orbit coupling.", "The layer was relaxed with about 14 Å of vacuum between its images, keeping its symmetry, and wasn't tested for distortions or unstable vibrations. Its cell is converged to about 0.3% by its stress, with any steps made between relaxations in fixed cells.", "The space group and the ground state are the bulk crystal's, as are the sizes of the errors in the later notes, though their warnings about the method hold for the layer too."], "caution": "Some of these results are doubtful; see the notes after them.", "values": {"exfoliation_energy_meV_per_Å2": 41.1, "exfoliation_energy_meV_per_atom": 215, "layer_band_gap_eV": 0.0, "layer_states_at_fermi_level_per_eV_per_atom": 0.69, "layer_work_function_eV": 2.48, "layer_magnetic_order": "none", "layer_thickness_between_outermost_nuclei_Å": 6.64, "layer_strain_when_freed_percent": {"least": -3.4, "greatest": -1.2}, "layer_spacing_in_the_crystal_Å": 8.67, "shortest_contact_between_layers_Å": 4.38}, "structure": {"free_layer": {"layer_group_in_its_standard_setting": "p2_111", "cell": {"a": 7.026, "b": 7.117, "gamma": 90.0}, "columns": ["element", "x", "y", "height_Å"], "atoms": [["Ba", 0.0214, 0.9379, -3.32], ["Ba", 0.5214, 0.0621, 3.32], ["Sr", 0.447, 0.5481, -3.195], ["Sr", 0.5103, 0.0519, -0.95], ["Sr", 0.952, 0.4441, -0.916], ["Sr", 0.4521, 0.5559, 0.916], ["Sr", 0.0103, 0.9481, 0.95], ["Sr", 0.947, 0.4519, 3.195], ["Ir", 0.2255, 0.7536, -1.269], ["Ir", 0.7255, 0.2464, 1.269]], "relaxed_in": "r²SCAN+rVV10"}, "bulk_crystal": {"cell": {"a": 7.368, "b": 7.115, "c": 8.672, "beta": 89.86}, "sites": [["Ba", "2a", 0.0835, 0, 0.3619], ["Sr", "2a", 0.0694, 0.0185, 0.8865], ["Sr", "2a", 0.4243, 0.5517, 0.3593], ["Sr", "2a", 0.43, 0.5371, 0.8878], ["Ir", "2a", 0.2448, 0.7829, 0.1293]], "relaxed_in": "r²SCAN+rVV10", "starting_structure": "a calculated one from the Open Quantum Materials Database"}}, "ground_state": {"method": "r²SCAN+rVV10", "program": "dft", "energy_above_hull_meV_per_atom": 16, "magnetic_order": "none"}, "notes_on_the_results": {"notes": ["Those differ slightly, which adds to the error of any difference between the runs, and can by itself fail a check.", "The shortest contact between the crystal's layers is Ba–Sr, which may be partly a chemical bond, unlike those in the van der Waals crystals of our tests."]}, "run_times": {"this_property": ["r²SCAN+rVV10 single point, 8 runs (10 atoms, 8×8×8 k-mesh): 38 to 66 s each on 16 vCPUs (AMD EPYC), summing to 6.3 min.", "r²SCAN+rVV10 single point, 4 runs (10 atoms, 64 k-points, cell with vacuum): from 47 s to 8.7 min (spin-polarised) on 16 vCPUs (AMD EPYC), summing to 18 min.", "r²SCAN+rVV10 relaxation in a fixed cell, 5 runs (10 atoms, 64 k-points, cell with vacuum): from 1.9 min (3 steps) to 4.7 min (7 steps) on 16 vCPUs (AMD EPYC), summing to 16 min.", "r²SCAN+rVV10 single point with band energies (10 atoms, 64 k-points, bands at 80 k-points, cell with vacuum): 93 s on 16 vCPUs (AMD EPYC).", "Together these used 11 vCPU-hours."]}}